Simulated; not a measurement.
{"formula": "KBaBiPoO6", "space_group": "P2_1/m", "property": "optical response and colour of a metal", "method": {"name": "r²SCAN", "program": "dft", "known_error": "In our tests on 21 metals, its reflectance near 633 nm missed the measured one by 4 percentage points in the median, but by 19 to 28 in copper, TiN and AuAl₂, and in an earlier test by 38 in VN."}, "notes": ["The spectrum is that of independent particles, without local fields or spin–orbit coupling. The free electrons' damping isn't calculated, but taken as 0.1 eV. The transitions between bands are smeared by 0.1 eV, and their lifetimes, which would smooth peaks and dips, are left out.", "A reflectance is a flat surface's at normal incidence, and the colour is that of its mirror reflection in daylight. They and ε are means over polarisations. The film is free-standing and has that mean ε, and the sunlight is AM1.5G. The sphere is far smaller than the wavelength, and a value for a range is a mean over photon energy. The dip is the lowest clear local minimum from 390 to 750 nm, and its place is only rough.", "The remaining notes are on the crystal's structure and ground state.", "Nearly all the compounds of Po from which the hull is built are copies of like elements' compounds, so a missing competing phase is likelier than usual."], "caution": "The crystal's structure or ground state is in some doubt; see the notes after the results.", "values": {"unscreened_plasma_energy_of_free_electrons_eV": null, "polarisation_of_plasmon_and_onset": "none, as they are those of the mean ε", "lowest_plasmon_eV": null, "interband_onset_eV": null, "reflectance_percent": {"450 nm": 12, "550 nm": 13, "633 nm": 11, "650 nm": 11}, "permittivity_at_633_nm": {"ε1": 2.3, "ε2": 2.1}, "dip_in_reflectance": {"wavelength_nm": 400, "reflectance_percent": 11}, "interband_ε2": {"0.5 eV": 0.14, "0.75 eV": 14, "1 eV": 24, "1.25 eV": 7.3, "1.5 eV": 3.3, "2 eV": 2.1, "3 eV": 1.7, "5 eV": 2.4}, "colour_CIELAB": {"L*": 43, "a*": -3, "b*": 3, "C*": 4}, "sunlight_absorbed_by_an_opaque_piece_percent": 70, "daylight_through_a_10_nm_film_percent": 77, "width_of_hyperbolic_range_eV": 0.0, "absorption_of_a_small_sphere_in_water_um2_per_um3": {"400 to 700 nm": 13, "700 to 1350 nm": 19}, "mean_interband_ε2_from_800_to_2500_nm": 12}, "structure": {"cell": {"a": 6.116, "b": 6.099, "c": 8.642, "beta": 89.98}, "sites": [["K", "2e", 0.2438, 0.25, 0.4996], ["Ba", "2e", 0.2455, 0.25, 0.0002], ["Bi", "2e", 0.7481, 0.25, 0.2587], ["Po", "2e", 0.7485, 0.25, 0.7525], ["O", "2e", 0.7142, 0.25, 0.5168], ["O", "2e", 0.7824, 0.25, 0.9952], ["O", "4f", 0.0119, 0.5094, 0.2507], ["O", "4f", 0.4901, 0.5103, 0.2169]], "relaxed_in": "r²SCAN", "starting_structure": "a guess, made by putting other elements into another crystal's structure, with its cell estimated from like compounds, by learned potentials and a fit to DFT's volumes"}, "ground_state": {"method": "r²SCAN", "program": "dft", "energy_above_hull_meV_per_atom": 6, "magnetic_order": "none"}, "notes_on_the_results": {"notes": ["In this method it is a semimetal, whose few free carriers depend on how the Fermi level is smeared. Their plasma energy comes out about 1.3 eV (1.4 nearly perpendicular to the ab plane, 1.3 along b and 1.3 at 4° from a), which is too rough to count as a value, and the plasmon gets none either.", "Up to 8 eV, the mean ε₂ of the transitions between bands has local peaks of 37 at 0.9 eV, 3.7 at 4.4 eV and 4.3 at 5.4 eV. It is already over 1 at 0.3 eV, the lowest energy that is looked at, so no onset is given. But it falls under 1 higher up. Counting only energies below 5 eV, it stays there longest from 0.39 eV, and that stretch ends at 0.65 eV.", "Between 0.5 and 5 eV, a small sphere of it in water absorbs with its most prominent peak at 1.47 eV, where its cross-section for each volume is 35 μm² per μm³ and ε is −2.8 + 4.1i for the polarisation that absorbs most. The sphere's plasmon needs ε₁ near −3.5 and a small ε₂.", "From 1.59 eV to 1.71 eV, ε₁ is negative for one polarisation and positive for another. But to count as hyperbolic it has to be larger in size than ε₂ in both, and no such range is 0.05 eV wide. Within that stretch it comes nearest at 1.65 eV, where ε is −0.62 + 2.8i along c and 0.59 + 2.3i along a.", "The remaining notes are on the crystal's structure and ground state.", "The crystal lies 6 meV per atom above another structure of this formula, one built by analogy with a form of KBaCeBiO₆, in space group P4_2/mmc.", "The ground state's bands, in r²SCAN, touch or overlap only slightly, and that functional can close a real gap."]}, "run_times": {"this_property": ["r²SCAN single point with independent-particle optics (20 atoms, 200 k-points, 107 empty bands, k·p interpolation between the k-points): 2.1 h on 16 vCPUs (Intel Xeon)."]}}